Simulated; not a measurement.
{"formula": "La4Al2O9", "space_group": "P2_1/c", "property": "relaxed structure and formation energy", "method": {"name": "r²SCAN", "program": "dft", "known_error": "On oxides and halides in our tests, it missed measured formation enthalpies by 0.07 eV per atom and volumes by 1% on average. Its competing phases and elements may have used one too. Put on one zero, their energies agreed within 0.13 meV per atom in nine of ten, but about one magnetic run in fifty ended in another state."}, "notes": ["A learned potential took the relaxation's first steps, and DFT finished it. No distortion of lower symmetry was looked for, except any that an order of spins or orbitals brings, so the crystal may be unstable against one.", "The hull is built from a list of measured and predicted phases of these elements, in the same method. Most of those were relaxed by a learned potential and then loosely by DFT, which in a few left the potential's cell as it was.", "A label such as La1 counts that element's sites, in the structure's order.", "The formation energy is relative to double hcp La, fcc Al and O₂ molecules.", "The gap in r²SCAN is typically 20 to 30% too narrow, by our tests."], "structure": {"cell": {"a": 7.938, "b": 11.044, "c": 11.44, "beta": 109.82}, "sites": [["La", "4e", 0.0852, 0.1286, 0.4266], ["La", "4e", 0.2211, 0.5798, 0.6882], ["La", "4e", 0.2743, 0.0935, 0.7966], ["La", "4e", 0.4137, 0.6234, 0.0827], ["Al", "4e", 0.0292, 0.6939, 0.3707], ["Al", "4e", 0.4057, 0.1954, 0.1246], ["O", "4e", 0.0196, 0.7173, 0.7397], ["O", "4e", 0.052, 0.5421, 0.3336], ["O", "4e", 0.1639, 0.7376, 0.5195], ["O", "4e", 0.1703, 0.5013, 0.1038], ["O", "4e", 0.1867, 0.223, 0.124], ["O", "4e", 0.3151, 0.0007, 0.3939], ["O", "4e", 0.3859, 0.2345, 0.972], ["O", "4e", 0.4737, 0.7103, 0.7518], ["O", "4e", 0.4744, 0.0476, 0.1765]], "relaxed_in": "r²SCAN", "before_relaxation": {"source": "a calculated one from the Materials Project", "space_group": "P2_1/c", "cell": {"a": 7.924, "b": 11.026, "c": 11.433, "beta": 109.79}, "sites": [["La", "4e", 0.0853, 0.1289, 0.4272], ["La", "4e", 0.2211, 0.5801, 0.6883], ["La", "4e", 0.2742, 0.0938, 0.7964], ["La", "4e", 0.4136, 0.6233, 0.0827], ["Al", "4e", 0.0296, 0.6931, 0.3711], ["Al", "4e", 0.406, 0.1949, 0.1247], ["O", "4e", 0.0205, 0.7184, 0.74], ["O", "4e", 0.0533, 0.5408, 0.3354], ["O", "4e", 0.1641, 0.7378, 0.5198], ["O", "4e", 0.1699, 0.5011, 0.1039], ["O", "4e", 0.1867, 0.2225, 0.124], ["O", "4e", 0.3147, 0.0009, 0.394], ["O", "4e", 0.3868, 0.2341, 0.9722], ["O", "4e", 0.4735, 0.7105, 0.7519], ["O", "4e", 0.475, 0.0471, 0.1771]]}}, "values": {"formation_energy_eV_per_atom": -3.624, "energy_above_hull_meV_per_atom": 15, "cohesive_energy_eV_per_atom": 6.86, "band_gap_eV": 4.89, "gap_is_direct": true, "least_direct_gap_eV": 4.89, "density_g_per_cm3": 5.31, "volume_Å3_per_atom": 15.72, "magnetic_order": "none", "dimensions_of_bonding": 3, "is_polar": false, "nearest_neighbours_Å": {"Al–O": 1.74, "La–O": 2.33}, "neighbours": {"La1": "8 O at 2.39 to 2.96 Å [distorted LaO₈ cube]", "La2": "6 O at 2.37 to 2.52 Å", "La3 and La4": "7 O at 2.33 to 2.75 Å", "Al1 and Al2": "4 O at 1.74 to 1.77 Å [AlO₄ tetrahedron, angles 99 to 121°]", "O1, O3, O7, O8 and O9": "1 Al at 1.74 to 1.77 Å and 3 La at 2.37 to 2.72 Å", "O2": "1 Al at 1.75 Å and 3 La (1 at 2.46, 1 at 2.49 and 1 at 2.96 Å)", "O4": "4 La (1 at 2.33, 2 at 2.39 and 1 at 2.43 Å)", "O5": "2 Al at 1.76 Å (159° apart) and 2 La at 2.68 and 2.75 Å", "O6": "4 La at 2.39 to 2.48 Å"}, "shortest_distances_of_other_pairs_Å": {"La–Al": 3.26, "Al–Al": 3.47, "La–La": 3.78}, "lowest_mixture_of_other_formulas": [{"formula": "LaAlO3", "space_group": "R-3c", "share_of_atoms": 0.667, "formation_energy_eV_per_atom": -3.617, "structure_is_from": "the Materials Project"}, {"formula": "La2O3", "space_group": "P-3m1", "share_of_atoms": 0.333, "formation_energy_eV_per_atom": -3.683, "structure_is_from": "the Materials Project"}], "energy_above_that_mixture_meV_per_atom": 15}, "notes_on_the_results": {"notes": ["Another structure of this formula, one from the Materials Project in space group P2_1/c too, lies 3 meV per atom below the crystal, which counts as a tie, and has nearly the same volume.", "No moments survive from a start with parallel spins.", "The band gap is direct, at Γ. The valence bands are as high at a point near k = (0.25, 0, −0.33), to within 0.01 eV. Here k is in the reciprocal axes of the conventional cell."]}, "run_times": {"relaxation_and_ground_state": ["The learned potential PET-MAD, first guess at the structure, which DFT may not use (60 atoms): 24 s on 4 vCPUs (AMD EPYC).", "r²SCAN single point, 2 runs (60 atoms): 24 s (12 k-points, spin-polarised) and 30 s (48 k-points) on 16 vCPUs (AMD EPYC).", "r²SCAN relaxation (60 atoms, 12 k-points, 7 steps): 30 s on 16 vCPUs (AMD EPYC).", "r²SCAN single point with band energies, 2 runs (60 atoms, 12 k-points): 43 s (bands at 15 k-points) and 72 s (bands at 59 k-points) on 16 vCPUs (AMD EPYC).", "Together these used 55 vCPU-minutes."]}}